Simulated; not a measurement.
{"material": "amorphous Be₀.₉Ba₀.₁O₀.₈₆N₀.₁ on monolayer MoSe₂", "family": "amorphous insulators on monolayer channels", "design": {"channel": "MoSe2", "host": "Be", "guest": "Ba", "share": 0.1, "nitrogen": 0.1}, "what": "one cell of amorphous Be₀.₉Ba₀.₁O₀.₈₆N₀.₁", "formula": "Ba7Be66N6O64", "method": "Quenched from the melt with the learned potential PET-MAD, which also gave the vibrations, and relaxed with its cell in r²SCAN (our DFT code). The gap with vibrations is from one snapshot, so its difference from the gap at rest is noisy. A gap is at Γ. It passes over one filled level for every 20 anions, and up to as many empty ones that are spread over fewer than ten atoms. The optical permittivity is from r²SCAN in VASP.", "check_against_measurements": {"summary": "This method failed its check, against 20 barriers for holes by photoemission on MoS₂ and WS₂ of one or more layers. A change of insulator was 1.31 eV off (root mean square), where 0.5 was allowed and predicting no change gives 1.28. The values were 1.0 eV off, and the worst, one each of TiO₂ and ZnO, 2.5 eV. Three changes of channel on silica were 0.95 eV off, against 0.57. Six conduction edges by internal photoemission were from 0.4 eV too low to 1.4 eV too high. These figures are from before hydrogen was tethered to the anions in the melt. The channel's gap, which the barrier for electrons subtracts, is unchecked, as are the density, the permittivity and the bonds.", "properties": {}}, "caveats": ["By our own rule, a cell is partly crystallised if its cations' strongest Bragg peak is over half a perfect crystal's. Glassy ones have 0.15 to 0.4 of it, and some lie between.", "The hybrid's gaps of these glasses can miss those of real films by about 2 eV either way. Silica's is 9.9 eV against a measured 8.9 (Afanas'ev and Stesmans, 2000)."], "quench_ps": 14.7, "partly_crystallised": false, "density_g_cm3": 3.13, "optical_permittivity_zz": 2.958, "gap_ev": {"r2scan": 4.452, "hse06": 5.406, "dielectric_dependent_pbe0": 6.917, "dielectric_dependent_pbe0_with_vibrations": 6.749}, "cations": {"Ba": {"anions_around": 7.0, "median_bond_angstrom": 2.824}, "Be": {"anions_around": 3.424, "median_bond_angstrom": 1.6}}, "largest_force_left_ev_angstrom": 0.014, "structure_from_learned_potential": {"lattice_angstrom": [[11.249, 0.0, 0.0], [0.0, 11.249, 0.0], [0.0, 0.0, 11.249]], "sites_fractional": [["O", 0.0296, 0.6931, 0.9228], ["O", 0.9695, 0.2894, 0.6232], ["O", 0.7149, 0.9713, 0.76], ["Be", 0.3252, 0.4699, 0.3812], ["N", 0.898, 0.0422, 0.1774], ["O", 0.774, 0.3375, 0.7303], ["Ba", 0.6096, 0.2217, 0.4571], ["O", 0.8819, 0.7014, 0.2797], ["O", 0.3748, 0.2384, 0.1394], ["Be", 0.5336, 0.1254, 0.7962], ["O", 0.697, 0.5183, 0.9051], ["O", 0.6496, 0.7991, 0.8935], ["O", 0.9929, 0.553, 0.4289], ["Be", 0.9952, 0.9436, 0.1995], ["O", 0.4198, 0.8102, 0.9484], ["O", 0.852, 0.6312, 0.0741], ["Be", 0.7289, 0.6886, 0.6646], ["Be", 0.8087, 0.5496, 0.9707], ["Be", 0.2016, 0.5946, 0.1861], ["Be", 0.7572, 0.2174, 0.7887], ["O", 0.1128, 0.9197, 0.2643], ["Be", 0.4504, 0.3383, 0.7551], ["Ba", 0.1351, 0.0375, 0.4836], ["Be", 0.9251, 0.0385, 0.9027], ["Be", 0.4777, 0.5781, 0.5033], ["O", 0.8683, 0.4592, 0.2514], ["O", 0.7468, 0.0716, 0.5734], ["N", 0.29, 0.0119, 0.892], ["Be", 0.8137, 0.9642, 0.09], ["Ba", 0.439, 0.7919, 0.1864], ["Be", 0.4063, 0.0142, 0.9789], ["O", 0.2217, 0.7363, 0.2087], ["Be", 0.6863, 0.0352, 0.8827], ["O", 0.9125, 0.2803, 0.0844], ["Be", 0.0476, 0.4052, 0.6232], ["Be", 0.6332, 0.9366, 0.3657], ["Be", 0.1899, 0.8139, 0.3311], ["Be", 0.0955, 0.2116, 0.8988], ["O", 0.426, 0.2116, 0.7936], ["Be", 0.8154, 0.088, 0.2878], ["Be", 0.6814, 0.7645, 0.0253], ["Be", 0.8813, 0.5886, 0.6957], ["O", 0.4695, 0.7157, 0.4835], ["Ba", 0.2182, 0.6702, 0.6364], ["O", 0.8021, 0.2414, 0.2869], ["O", 0.2136, 0.2545, 0.8529], ["Be", 0.4843, 0.7619, 0.6637], ["Be", 0.5864, 0.5776, 0.967], ["Be", 0.3146, 0.3925, 0.5869], ["O", 0.339, 0.4237, 0.7365], ["Be", 0.803, 0.7641, 0.3758], ["N", 0.6298, 0.7873, 0.6401], ["O", 0.1582, 0.8927, 0.69], ["Be", 0.8918, 0.819, 0.6095], ["Be", 0.2854, 0.9492, 0.7008], ["O", 0.5107, 0.4241, 0.1153], ["Be", 0.9742, 0.693, 0.4141], ["Be", 0.0213, 0.4581, 0.8349], ["N", 0.8598, 0.7293, 0.725], ["O", 0.2944, 0.5241, 0.107], ["O", 0.9984, 0.3092, 0.8576], ["Be", 0.9861, 0.5994, 0.0258], ["O", 0.9864, 0.8281, 0.1097], ["Be", 0.0344, 0.9254, 0.7215], ["Be", 0.7087, 0.4945, 0.5414], ["Be", 0.5956, 0.7847, 0.4961], ["Be", 0.4036, 0.8428, 0.4971], ["Be", 0.6414, 0.012, 0.6419], ["Be", 0.9166, 0.4419, 0.3942], ["O", 0.4247, 0.0164, 0.1181], ["O", 0.8776, 0.7606, 0.4875], ["N", 0.0481, 0.1025, 0.9754], ["Be", 0.4237, 0.3524, 0.1934], ["Be", 0.403, 0.1565, 0.6397], ["Be", 0.8643, 0.7591, 0.1447], ["Be", 0.2365, 0.3878, 0.8235], ["Be", 0.383, 0.1182, 0.1999], ["O", 0.604, 0.6624, 0.0737], ["Be", 0.8644, 0.3302, 0.2059], ["Be", 0.932, 0.3505, 0.9712], ["N", 0.9338, 0.9559, 0.6237], ["O", 0.6836, 0.0436, 0.3064], ["Be", 0.1379, 0.8315, 0.1505], ["Ba", 0.651, 0.5328, 0.2577], ["O", 0.3969, 0.1189, 0.3403], ["O", 0.2878, 0.0858, 0.6678], ["O", 0.4517, 0.5579, 0.9271], ["O", 0.6538, 0.1751, 0.857], ["O", 0.1666, 0.3957, 0.5616], ["O", 0.7454, 0.5503, 0.6637], ["Be", 0.2966, 0.1394, 0.8089], ["O", 0.5527, 0.4261, 0.7488], ["O", 0.7549, 0.8415, 0.1107], ["Be", 0.1569, 0.6276, 0.8976], ["O", 0.4032, 0.3689, 0.3278], ["Be", 0.5331, 0.8696, 0.9073], ["Be", 0.1665, 0.0128, 0.9666], ["O", 0.2084, 0.2442, 0.383], ["Be", 0.9454, 0.2444, 0.7477], ["Be", 0.693, 0.8355, 0.7658], ["O", 0.1534, 0.4923, 0.8668], ["O", 0.9297, 0.4854, 0.9451], ["O", 0.213, 0.521, 0.321], ["Be", 0.1191, 0.5881, 0.3893], ["O", 0.5148, 0.9359, 0.4399], ["O", 0.3596, 0.5081, 0.5099], ["Be", 0.4548, 0.5236, 0.7795], ["O", 0.171, 0.8777, 0.0182], ["O", 0.3869, 0.267, 0.5471], ["Ba", 0.6128, 0.1797, 0.0904], ["Be", 0.4021, 0.9921, 0.3861], ["O", 0.6738, 0.8013, 0.3771], ["Be", 0.0428, 0.8315, 0.9792], ["O", 0.5366, 0.0082, 0.9075], ["O", 0.1151, 0.7258, 0.4157], ["O", 0.057, 0.57, 0.1431], ["O", 0.3818, 0.8581, 0.6369], ["Be", 0.4115, 0.5004, 0.0497], ["O", 0.9111, 0.0951, 0.4107], ["O", 0.5973, 0.5199, 0.4769], ["O", 0.4399, 0.6556, 0.7386], ["Ba", 0.1628, 0.335, 0.1678], ["Be", 0.9427, 0.7666, 0.8306], ["Be", 0.28, 0.8534, 0.9216], ["O", 0.2526, 0.7143, 0.8684], ["O", 0.5325, 0.0901, 0.6559], ["Be", 0.8672, 0.0324, 0.5204], ["O", 0.8049, 0.4067, 0.4943], ["O", 0.308, 0.8869, 0.3967], ["O", 0.979, 0.8999, 0.8605], ["Be", 0.9282, 0.579, 0.2068], ["Be", 0.3449, 0.2465, 0.4031], ["Be", 0.952, 0.1341, 0.0819], ["Be", 0.8463, 0.35, 0.6119], ["Be", 0.8282, 0.0279, 0.6942], ["Be", 0.6855, 0.4519, 0.773], ["O", 0.9894, 0.505, 0.7031], ["O", 0.795, 0.0283, 0.9701], ["O", 0.9997, 0.3256, 0.3854], ["Be", 0.9098, 0.2255, 0.3779], ["Be", 0.3914, 0.6862, 0.8743], ["O", 0.8747, 0.1325, 0.7827], ["Be", 0.1253, 0.3254, 0.4467]]}, "structure_after_r2scan": {"lattice_angstrom": [[11.364, 0.167, -0.172], [0.167, 11.086, 0.018], [-0.172, 0.018, 11.224]], "sites_fractional": [["O", 0.0236, 0.7009, 0.9221], ["O", 0.9697, 0.2911, 0.6254], ["O", 0.7245, 0.9653, 0.7682], ["Be", 0.3291, 0.4662, 0.3815], ["N", 0.9017, 0.0524, 0.1817], ["O", 0.77, 0.3386, 0.7191], ["Ba", 0.6016, 0.2123, 0.4651], ["O", 0.8889, 0.7111, 0.2771], ["O", 0.3718, 0.2395, 0.1389], ["Be", 0.5348, 0.115, 0.7935], ["O", 0.6968, 0.5109, 0.905], ["O", 0.6631, 0.7891, 0.8998], ["O", 0.0075, 0.5556, 0.3907], ["Be", 0.9998, 0.9516, 0.1991], ["O", 0.4318, 0.8123, 0.95], ["O", 0.8377, 0.6603, 0.0471], ["Be", 0.7138, 0.6989, 0.659], ["Be", 0.8084, 0.5569, 0.9627], ["Be", 0.1973, 0.6033, 0.1759], ["Be", 0.7538, 0.2171, 0.781], ["O", 0.1181, 0.9269, 0.264], ["Be", 0.4493, 0.3306, 0.7524], ["Ba", 0.1262, 0.0344, 0.4875], ["Be", 0.9259, 0.0424, 0.9007], ["Be", 0.4735, 0.5744, 0.5027], ["O", 0.8704, 0.4654, 0.2456], ["O", 0.7342, 0.0516, 0.5713], ["N", 0.2908, 0.0005, 0.883], ["Be", 0.8173, 0.9723, 0.0946], ["Ba", 0.4477, 0.7938, 0.1897], ["Be", 0.4097, 0.9985, 0.972], ["O", 0.2258, 0.7404, 0.2084], ["Be", 0.6943, 0.0371, 0.8829], ["O", 0.9123, 0.2854, 0.0822], ["Be", 0.0448, 0.4065, 0.6294], ["Be", 0.6406, 0.9384, 0.3549], ["Be", 0.1959, 0.818, 0.33], ["Be", 0.0951, 0.2127, 0.8973], ["O", 0.4243, 0.2029, 0.7926], ["Be", 0.8118, 0.0952, 0.285], ["Be", 0.7081, 0.7501, 0.0338], ["Be", 0.8685, 0.5943, 0.6998], ["O", 0.4673, 0.7131, 0.4751], ["Ba", 0.2053, 0.6606, 0.6624], ["O", 0.7941, 0.2533, 0.2822], ["O", 0.2098, 0.246, 0.843], ["Be", 0.4835, 0.7674, 0.6681], ["Be", 0.591, 0.5769, 0.97], ["Be", 0.3123, 0.3908, 0.5885], ["O", 0.3383, 0.4215, 0.7374], ["Be", 0.8086, 0.7617, 0.3777], ["N", 0.6207, 0.8082, 0.6363], ["O", 0.1526, 0.8893, 0.6954], ["Be", 0.8877, 0.8174, 0.6101], ["Be", 0.278, 0.9462, 0.7108], ["O", 0.489, 0.4396, 0.1355], ["Be", 0.9867, 0.6998, 0.4101], ["Be", 0.0233, 0.4684, 0.8388], ["N", 0.8441, 0.7374, 0.7302], ["O", 0.2729, 0.5454, 0.0667], ["O", 0.9968, 0.3133, 0.8579], ["Be", 0.9793, 0.6154, 0.0243], ["O", 0.9905, 0.8372, 0.1082], ["Be", 0.0299, 0.9253, 0.7234], ["Be", 0.7058, 0.4985, 0.5402], ["Be", 0.5818, 0.8035, 0.485], ["Be", 0.3772, 0.8199, 0.5022], ["Be", 0.634, 0.9744, 0.6433], ["Be", 0.9185, 0.4444, 0.3887], ["O", 0.4226, 0.0133, 0.1132], ["O", 0.8866, 0.747, 0.4918], ["N", 0.051, 0.1043, 0.9763], ["Be", 0.4202, 0.3477, 0.2041], ["Be", 0.4005, 0.1448, 0.6419], ["Be", 0.8704, 0.7697, 0.144], ["Be", 0.2367, 0.3784, 0.8181], ["Be", 0.3819, 0.115, 0.1976], ["O", 0.6096, 0.6601, 0.0781], ["Be", 0.8599, 0.3358, 0.1996], ["Be", 0.9319, 0.3565, 0.97], ["N", 0.9309, 0.9535, 0.6208], ["O", 0.6819, 0.0489, 0.294], ["Be", 0.141, 0.8384, 0.1487], ["Ba", 0.6569, 0.5397, 0.2638], ["O", 0.3912, 0.1136, 0.3394], ["O", 0.2829, 0.0812, 0.6636], ["O", 0.4579, 0.5543, 0.9294], ["O", 0.653, 0.175, 0.8484], ["O", 0.1608, 0.3995, 0.5655], ["O", 0.7342, 0.5584, 0.6633], ["Be", 0.2943, 0.132, 0.8038], ["O", 0.5502, 0.4182, 0.7484], ["O", 0.7561, 0.8536, 0.1187], ["Be", 0.2154, 0.59, 0.9412], ["O", 0.4007, 0.3567, 0.337], ["Be", 0.5497, 0.8637, 0.9144], ["Be", 0.1685, 0.0106, 0.9608], ["O", 0.2048, 0.2449, 0.3875], ["Be", 0.9421, 0.2462, 0.749], ["Be", 0.7184, 0.8279, 0.7812], ["O", 0.1585, 0.4849, 0.8655], ["O", 0.9316, 0.4934, 0.9471], ["O", 0.227, 0.5244, 0.3049], ["Be", 0.1378, 0.5939, 0.3794], ["O", 0.5248, 0.9342, 0.4266], ["O", 0.3539, 0.5084, 0.5113], ["Be", 0.4573, 0.52, 0.7808], ["O", 0.1741, 0.8762, 0.0159], ["O", 0.384, 0.2617, 0.5525], ["Ba", 0.6061, 0.1763, 0.0853], ["Be", 0.4034, 0.9865, 0.3902], ["O", 0.6798, 0.7986, 0.3762], ["Be", 0.0446, 0.832, 0.9762], ["O", 0.5447, 0.0049, 0.9108], ["O", 0.1252, 0.7291, 0.4187], ["O", 0.0532, 0.5802, 0.1446], ["O", 0.3687, 0.848, 0.6361], ["Be", 0.4043, 0.5075, 0.0483], ["O", 0.8952, 0.1019, 0.4156], ["O", 0.5898, 0.5075, 0.478], ["O", 0.4493, 0.6553, 0.7412], ["Ba", 0.1546, 0.3277, 0.175], ["Be", 0.9361, 0.7711, 0.8359], ["Be", 0.2821, 0.8462, 0.9242], ["O", 0.265, 0.7032, 0.8812], ["O", 0.5277, 0.0704, 0.6577], ["Be", 0.8559, 0.0292, 0.5192], ["O", 0.8157, 0.4278, 0.4922], ["O", 0.3077, 0.8864, 0.399], ["O", 0.9767, 0.907, 0.858], ["Be", 0.9553, 0.5777, 0.2435], ["Be", 0.3409, 0.2395, 0.407], ["Be", 0.9503, 0.1381, 0.079], ["Be", 0.8493, 0.3579, 0.6087], ["Be", 0.8229, 0.0231, 0.6925], ["Be", 0.6806, 0.4496, 0.7708], ["O", 0.9816, 0.5114, 0.7037], ["O", 0.8021, 0.0382, 0.9733], ["O", 0.9963, 0.3234, 0.3876], ["Be", 0.8999, 0.2314, 0.3773], ["Be", 0.404, 0.688, 0.8762], ["O", 0.8724, 0.1337, 0.7783], ["Be", 0.1204, 0.3235, 0.4526]]}, "run_times": ["r²SCAN and HSE06 on the channel in our DFT code, 2 runs (3 to 12 atoms): 10 to 58 s each on 16 vCPUs (AMD EPYC).", "melt, quench and vibrations of the glass with PET-MAD, 6 runs (143 atoms): 3,518 to 4,256 s each on 4 vCPUs (AMD EPYC).", "r²SCAN relaxation of the glass in our DFT code, 6 runs (143 atoms): 93 to 557 s each on 16 vCPUs (AMD EPYC, Intel Xeon).", "levels of the glass in our DFT code, once with HSE06 and twice with dielectric-dependent PBE0, 6 runs (143 atoms): 152 to 284 s each on 16 vCPUs (AMD EPYC, Intel Xeon).", "melt and quench of the film with PET-MAD, 16 runs (184 atoms): 2,862 to 7,077 s each on 4 vCPUs (AMD EPYC).", "relaxation of the sheet on the film with PET-MAD and D3, 16 runs (220 atoms): 398 to 995 s each on 4 vCPUs (AMD EPYC, Intel Xeon).", "r²SCAN+rVV10 relaxation of the stack in our DFT code, 16 runs (220 atoms): 69 to 180 s each on 16 vCPUs (AMD EPYC, Intel Xeon)."]}